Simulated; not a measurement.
{"material": "monolayer phosphorene on Sn(101)", "family": "contacts to monolayer semiconductors", "design": {"channel": "phosphorene", "contact": "Sn", "face": "(101)"}, "system": "monolayer phosphorene on Sn(101)", "channel": "phosphorene", "contact": "Sn", "contact_structure": "white tin", "contact_face": "(101)", "method": "One unstrained sheet on a slab of the contact, relaxed in r²SCAN+rVV10 by our DFT code, with 0.1 eV of Gaussian smearing, from a structure that the learned potential PET-MAD had chosen and relaxed. The free sheet's HSE06 band edges, with spin–orbit shifts from r²SCAN in VASP, are placed by the electrostatic potential at the sheet's innermost atoms. The values are the cells' weighted mean.", "check_against_measurements": {"summary": "Against published spectra of 18 monolayers on clean conductors (such as those of Bruix et al.), hole barriers were 0.20 eV off (root mean square, and 0.64 at worst), and the change from one channel to another 0.13 eV off, while three monolayer transistors' electron barriers (Xing et al. and Liu et al.) were 0.16 to 0.63 eV under the calculated ones. The change from one contact to another is much less sure: in those spectra it was 0.23 eV off, no better than predicting no change (0.20), and in devices, mostly of thicker flakes that were calculated as one sheet, it was 0.34 eV off against 0.42, a gain that rests on one laboratory's series, with only 5 of 14 large calculated changes measured at half their size or more. One more measured contact gave no result, as its relaxation didn't settle. A later comparison, with one spectrum each of MoSSe, WSSe, PtTe₂, phosphorene, arsenene and PbI₂ (such as that of Sakano et al.), was worse: their hole barriers were 0.38 eV off (0.73 for phosphorene), and a change of channel 0.41 eV, against 0.73 for predicting none. Beyond those, only the dichalcogenides of Mo and W, PtSe₂, InSe and GaSe were compared. The other properties, the metallic compounds and most of the other contacts weren't.", "properties": {"electron barrier": {"bar": "missed, with an error of 0.23 eV in a change of contact in spectra, against 0.20 for predicting no change, though it met the bar in devices and, over all the spectra, for a change of channel", "least_change_taken_as_resolved": "0.45 eV"}, "hole barrier": {"bar": "missed, with an error of 0.23 eV in a change of contact in spectra, against 0.20 for predicting no change, though it met the bar in devices and, over all the spectra, for a change of channel", "least_change_taken_as_resolved": "0.45 eV"}}, "failed": {"a barrier's change between two contacts, against spectra": "an error in a change of 0.23 eV, against a bar of 0.40 and 0.20 for predicting no change, though it beat that against devices"}}, "limits": "This is an ideal, clean and static contact to an undoped sheet, unlike a metal that is evaporated straight onto one. The free sheet's edges are moved rigidly, which leaves out the contact's screening of the gap and the mixing of their states. Barriers read from transistors can be far lower. Only pure Fe, Co and Ni have spin, and no charge density wave is looked for. The sheet can shift one thin slab's work function by up to about 0.3 eV.", "definitions": "The electron barrier is the sheet's conduction edge less the Fermi level, and the hole barrier the Fermi level less its valence edge. The spacing is between the two facing planes of atoms. The work of separation parts the two without letting either relax.", "free_sheet": {"structure": "black phosphorus", "lattice_A": [3.287, 4.587], "ionisation_energy_eV": 5.432, "electron_affinity_eV": 3.915}, "values": {"electron_barrier_eV": 0.431, "hole_barrier_eV": 1.086, "work_function_of_slab_underside_eV": 4.178, "vacuum_level_change_on_adding_sheet_eV": 0.281, "rigid_work_of_separation_J_per_m2": 0.444, "spacing_between_outer_planes_A": 3.1}, "cells": [{"contact_thickness": "8 planes", "contact_strains": [0.0449, -0.0123], "area_A2": 60.3, "weight": 0.5, "values": {"electron_barrier_eV": 0.431, "hole_barrier_eV": 1.086, "work_function_of_slab_underside_eV": 4.21, "vacuum_level_change_on_adding_sheet_eV": 0.239, "rigid_work_of_separation_J_per_m2": 0.417, "spacing_between_outer_planes_A": 3.138}, "largest_force_eV_per_A": 0.029, "structure_from_learned_potential": {"cell_A": [[-6.573, 0.0, 0.0], [-3.287, -9.173, 0.0], [0.0, 0.0, 27.666]], "symbols": ["P", "P", "P", "P", "P", "P", "P", "P", "P", "P", "P", "P", "P", "P", "P", "P", "Sn", "Sn", "Sn", "Sn", "Sn", "Sn", "Sn", "Sn", "Sn", "Sn", "Sn", "Sn", "Sn", "Sn", "Sn", "Sn", "Sn", "Sn", "Sn", "Sn", "Sn", "Sn", "Sn", "Sn"], "positions_A": [[-13.231, -8.948, 20.606], [-11.59, -7.487, 20.66], [-11.59, -6.664, 18.566], [-13.236, -5.187, 18.556], [-9.949, -8.944, 20.622], [-8.303, -7.492, 20.666], [-8.309, -6.667, 18.573], [-9.948, -5.184, 18.541], [-9.948, -4.309, 20.626], [-8.306, -2.847, 20.594], [-8.309, -2.072, 18.469], [-9.944, -0.568, 18.476], [-6.661, -4.3, 20.642], [-5.016, -2.847, 20.595], [-5.012, -2.064, 18.473], [-6.663, -0.585, 18.498], [-6.714, -6.07, 15.488], [-3.435, -3.058, 15.466], [-0.174, 0.007, 15.603], [-6.486, -3.026, 15.161], [-3.25, 0.02, 15.373], [-3.197, -6.115, 15.204], [-5.084, -6.114, 12.804], [-1.798, -3.056, 12.804], [-8.371, -9.172, 12.804], [-4.711, -3.057, 12.554], [-4.711, -9.172, 12.554], [-7.998, -6.114, 12.554], [-3.595, -6.113, 9.96], [-6.882, -3.055, 9.96], [-6.882, -9.171, 9.96], [-3.222, -3.056, 9.67], [-9.796, -9.171, 9.67], [-6.509, -6.113, 9.67], [-8.679, -6.112, 7.317], [-5.392, -3.054, 7.317], [-5.392, -9.17, 7.317], [-1.733, -3.054, 7.0], [-8.306, -9.17, 7.0], [-5.02, -6.112, 7.0]]}, "structure_after_dft": {"cell_A": [[-6.573, 0.0, 0.0], [-3.287, -9.173, 0.0], [0.0, 0.0, 27.666]], "symbols": ["P", "P", "P", "P", "P", "P", "P", "P", "P", "P", "P", "P", "P", "P", "P", "P", "Sn", "Sn", "Sn", "Sn", "Sn", "Sn", "Sn", "Sn", "Sn", "Sn", "Sn", "Sn", "Sn", "Sn", "Sn", "Sn", "Sn", "Sn", "Sn", "Sn", "Sn", "Sn", "Sn", "Sn"], "positions_A": [[-13.23, -8.928, 20.708], [-11.592, -7.454, 20.723], [-11.589, -6.655, 18.61], [-13.232, -5.168, 18.619], [-9.949, -8.92, 20.724], [-8.3, -7.458, 20.738], [-8.302, -6.657, 18.626], [-9.946, -5.171, 18.612], [-9.945, -4.325, 20.71], [-8.304, -2.851, 20.685], [-8.304, -2.051, 18.566], [-9.949, -0.559, 18.587], [-6.66, -4.318, 20.724], [-5.014, -2.852, 20.703], [-5.015, -2.051, 18.586], [-6.658, -0.567, 18.605], [-6.756, -6.069, 15.461], [-3.476, -3.026, 15.44], [-0.217, 0.034, 15.488], [-6.483, -3.017, 15.167], [-3.206, 0.028, 15.268], [-3.194, -6.085, 15.199], [-5.084, -6.114, 12.769], [-1.798, -3.056, 12.769], [-8.371, -9.172, 12.769], [-4.711, -3.057, 12.521], [-4.711, -9.172, 12.521], [-7.998, -6.114, 12.521], [-3.595, -6.113, 9.886], [-6.882, -3.055, 9.886], [-6.882, -9.171, 9.886], [-3.222, -3.056, 9.603], [-9.796, -9.171, 9.603], [-6.509, -6.113, 9.603], [-8.679, -6.112, 7.239], [-5.392, -3.054, 7.239], [-5.392, -9.17, 7.239], [-1.733, -3.054, 6.929], [-8.306, -9.17, 6.929], [-5.02, -6.112, 6.929]]}}, {"contact_thickness": "10 planes", "contact_strains": [0.0449, -0.0123], "area_A2": 60.3, "weight": 0.5, "values": {"electron_barrier_eV": 0.431, "hole_barrier_eV": 1.086, "work_function_of_slab_underside_eV": 4.147, "vacuum_level_change_on_adding_sheet_eV": 0.324, "rigid_work_of_separation_J_per_m2": 0.471, "spacing_between_outer_planes_A": 3.061}, "largest_force_eV_per_A": 0.023, "structure_from_learned_potential": {"cell_A": [[-6.573, 0.0, 0.0], [-3.287, -9.173, 0.0], [0.0, 0.0, 30.407]], "symbols": ["P", "P", "P", "P", "P", "P", "P", "P", "P", "P", "P", "P", "P", "P", "P", "P", "Sn", "Sn", "Sn", "Sn", "Sn", "Sn", "Sn", "Sn", "Sn", "Sn", "Sn", "Sn", "Sn", "Sn", "Sn", "Sn", "Sn", "Sn", "Sn", "Sn", "Sn", "Sn", "Sn", "Sn", "Sn", "Sn", "Sn", "Sn", "Sn", "Sn"], "positions_A": [[-13.178, -10.593, 23.362], [-11.531, -9.147, 23.324], [-11.528, -8.355, 21.202], [-13.182, -6.88, 21.239], [-9.891, -10.61, 23.347], [-8.252, -9.149, 23.317], [-8.259, -8.361, 21.191], [-9.891, -6.851, 21.215], [-9.888, -6.071, 23.35], [-8.246, -4.609, 23.402], [-8.242, -3.803, 21.302], [-9.891, -2.33, 21.278], [-6.606, -6.068, 23.362], [-4.96, -4.615, 23.407], [-4.967, -3.805, 21.31], [-6.605, -2.318, 21.258], [-6.677, -6.152, 18.41], [-3.356, -2.99, 18.297], [-0.07, -0.016, 18.229], [-6.421, -3.063, 17.978], [-3.122, 0.02, 17.894], [-3.2, -6.125, 18.145], [-5.084, -6.114, 15.595], [-1.798, -3.056, 15.595], [-8.371, -9.172, 15.595], [-4.711, -3.057, 15.281], [-4.711, -9.172, 15.281], [-7.998, -6.114, 15.281], [-3.595, -6.113, 12.889], [-6.882, -3.055, 12.889], [-6.882, -9.171, 12.889], [-3.222, -3.056, 12.425], [-9.796, -9.171, 12.425], [-6.509, -6.113, 12.425], [-8.679, -6.112, 10.016], [-5.392, -3.054, 10.016], [-5.392, -9.17, 10.016], [-1.733, -3.054, 9.648], [-8.306, -9.17, 9.648], [-5.02, -6.112, 9.648], [-7.19, -6.111, 7.364], [-3.903, -3.053, 7.364], [-3.903, -9.168, 7.364], [-6.817, -3.053, 7.0], [-6.817, -9.169, 7.0], [-3.53, -6.111, 7.0]]}, "structure_after_dft": {"cell_A": [[-6.573, 0.0, 0.0], [-3.287, -9.173, 0.0], [0.0, 0.0, 30.407]], "symbols": ["P", "P", "P", "P", "P", "P", "P", "P", "P", "P", "P", "P", "P", "P", "P", "P", "Sn", "Sn", "Sn", "Sn", "Sn", "Sn", "Sn", "Sn", "Sn", "Sn", "Sn", "Sn", "Sn", "Sn", "Sn", "Sn", "Sn", "Sn", "Sn", "Sn", "Sn", "Sn", "Sn", "Sn", "Sn", "Sn", "Sn", "Sn", "Sn", "Sn"], "positions_A": [[-13.173, -10.632, 23.392], [-11.528, -9.17, 23.369], [-11.523, -8.361, 21.246], [-13.171, -6.881, 21.272], [-9.885, -10.641, 23.386], [-8.244, -9.17, 23.357], [-8.247, -8.361, 21.232], [-9.887, -6.866, 21.266], [-9.884, -6.069, 23.399], [-8.244, -4.596, 23.409], [-8.241, -3.81, 21.286], [-9.885, -2.325, 21.281], [-6.601, -6.062, 23.403], [-4.955, -4.598, 23.415], [-4.956, -3.809, 21.294], [-6.6, -2.323, 21.278], [-6.705, -6.118, 18.257], [-3.433, -3.006, 18.209], [-0.144, 0.029, 18.159], [-6.463, -3.036, 17.969], [-3.146, 0.014, 17.877], [-3.142, -6.106, 17.97], [-5.084, -6.114, 15.595], [-1.798, -3.056, 15.595], [-8.371, -9.172, 15.595], [-4.711, -3.057, 15.224], [-4.711, -9.172, 15.224], [-7.998, -6.114, 15.224], [-3.595, -6.113, 12.861], [-6.882, -3.055, 12.861], [-6.882, -9.171, 12.861], [-3.222, -3.056, 12.425], [-9.796, -9.171, 12.425], [-6.509, -6.113, 12.425], [-8.679, -6.112, 10.052], [-5.392, -3.054, 10.052], [-5.392, -9.17, 10.052], [-1.733, -3.054, 9.646], [-8.306, -9.17, 9.646], [-5.02, -6.112, 9.646], [-7.19, -6.111, 7.407], [-3.903, -3.053, 7.407], [-3.903, -9.168, 7.407], [-6.817, -3.053, 7.04], [-6.817, -9.169, 7.04], [-3.53, -6.111, 7.04]]}}], "run_times": ["starting structure from the learned potential PET-MAD, 2 runs (40 to 46 atoms): 29 s each on 16 vCPUs (AMD EPYC, Intel Xeon).", "r²SCAN+rVV10 relaxation in our DFT code, 2 runs (40 to 46 atoms): 108 to 148 s each on 16 vCPUs (AMD EPYC).", "r²SCAN+rVV10 single point in our DFT code, 2 runs (40 to 46 atoms): 72 to 91 s each on 16 vCPUs (AMD EPYC).", "r²SCAN+rVV10 single points on the whole and its two parts in our DFT code (40 atoms): 77 s on 16 vCPUs (AMD EPYC).", "r²SCAN+rVV10 single points on the whole and its two parts in our DFT code (46 atoms): 204 s on 16 vCPUs (AMD EPYC)."]}